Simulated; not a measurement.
{"formula": "BaAu4In2Ga", "space_group": "R-3m", "property": "electric field gradients and quadrupole couplings", "method": {"name": "r²SCAN", "program": "dft", "known_error": "These runs use's own PAW data, which differ from the ground state's."}, "notes": ["The gradients are for atoms at rest. Vzz is the tensor's principal value of largest size. A coupling is the size of eQVzz/h, for the isotope's tabulated quadrupole moment Q (Stone, IAEA, INDC(NDS)-0833, 2021). A site's number counts its element's sites in the structure's order.", "Spin–orbit coupling is left out, which can move the gradients at and beside Au and In. In our tests it moved some heavy elements' by next to nothing, and Bi's in Bi₂Se₃ by over half."], "caution": "Some of these results are doubtful; see the notes after them.", "structure": {"cell": {"a": 4.65, "c": 29.829}, "sites": [["Ba", "3a", 0, 0, 0], ["Au", "6c", 0, 0, 0.1445], ["Au", "6c", 0, 0, 0.4068], ["In", "6c", 0, 0, 0.2434], ["Ga", "3b", 0, 0, 0.5]], "relaxed_in": "r²SCAN", "starting_structure": "a calculated one from the Alexandria database"}, "values": {"sites": {"Ba": {"Vzz_1e21_V_per_m2": -2.37, "asymmetry": 0.0, "isotope": "137Ba", "quadrupole_coupling_size_MHz": 13.5, "highest_NQR_line_MHz": 6.77}, "Au1": {"Vzz_1e21_V_per_m2": 4.14, "asymmetry": 0.0, "Vzz_axis": "along c (towards a neighbouring In)", "isotope": "197Au", "quadrupole_coupling_size_MHz": 54.7, "highest_NQR_line_MHz": 27.4}, "Au2": {"Vzz_1e21_V_per_m2": 8.18, "asymmetry": 0.0, "Vzz_axis": "along c (towards a neighbouring Ga)", "isotope": "197Au", "quadrupole_coupling_size_MHz": 108, "highest_NQR_line_MHz": 54.1}, "In": {"Vzz_1e21_V_per_m2": 5.73, "asymmetry": 0.0, "isotope": "115In", "quadrupole_coupling_size_MHz": 107, "highest_NQR_line_MHz": 17.8}, "Ga": {"Vzz_1e21_V_per_m2": 2.58, "asymmetry": 0.0, "isotope": "69Ga", "quadrupole_coupling_size_MHz": 10.7, "highest_NQR_line_MHz": 5.33}}}, "ground_state": {"method": "r²SCAN", "program": "dft", "energy_above_hull_meV_per_atom": 125, "magnetic_order": "none"}, "notes_on_the_results": {"notes": ["By Löwdin's projections in the DFT code, Au1's d orbitals hold 9.66 electrons, and dxy + dx²−y² − (dxz + dyz)/2 − dz² is −0.03, with z along the axis of Vzz; Au2's d orbitals hold 9.66 electrons, and dxy + dx²−y² − (dxz + dyz)/2 − dz² is −0.01, with z along the axis of Vzz. These counts move charge from anions to cations, so they compare only between sites with like neighbours, and to about 0.03 electron. A positive imbalance makes Vzz more positive, but uneven p orbitals, which aren't counted, often outweigh it.", "The gradient at Au1 and Au2 is less sure than the known error says. Those of linear gold(I) were 11 to 38% too small, and those of square-planar gold(III) up to 1.9 mm/s off, most of all where the measured one is near zero.", "At Ba, In and Ga, a coarser mesh of k-points may change the gradient by up to a quarter, or by 0.04 × 10²¹ V/m² where it is small."]}, "run_times": {"this_property": ["r²SCAN single point with electric field gradients (8 atoms, 2,700 k-points): 90 s on 4 vCPUs (Intel Xeon).", "r²SCAN single point with electric field gradients on a coarser k-mesh as a check (8 atoms, 1,323 k-points): 24 s on 4 vCPUs (Intel Xeon).", "r²SCAN single point (8 atoms, 578 k-points): 47 s on 4 vCPUs (Intel Xeon).", "Together these used 11 vCPU-minutes."]}}